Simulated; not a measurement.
{"formula": "Li2ScInO4", "space_group": "P2/m", "property": "electric field gradients and quadrupole couplings", "method": {"name": "r²SCAN", "program": "dft", "known_error": "In our tests on 74 crystals, 83 quadrupole couplings of various elements lay typically 10% from the measured ones, and within 25% four times in five, though small ones can be far off."}, "notes": ["The gradients are for atoms at rest. Vzz is the tensor's principal value of largest size. A coupling is the size of eQVzz/h, for the isotope's tabulated quadrupole moment Q (Stone, IAEA, INDC(NDS)-0833, 2021). A site's number counts its element's sites in the structure's order.", "Spin–orbit coupling is left out, which can move the gradients at and beside In. In our tests it moved some heavy elements' by next to nothing, and Bi's in Bi₂Se₃ by over half.", "The remaining notes are on the crystal's structure and ground state.", "The gap in r²SCAN is typically 20 to 30% too narrow, by our tests."], "values": {"sites": {"Li1": {"Vzz_1e21_V_per_m2": 0.081, "asymmetry": 0.05, "isotope": "7Li", "quadrupole_coupling_size_MHz": 0.078, "highest_NQR_line_MHz": 0.039}, "Li2": {"Vzz_1e21_V_per_m2": 0.088, "asymmetry": 0.36, "isotope": "7Li", "quadrupole_coupling_size_MHz": 0.085, "highest_NQR_line_MHz": 0.044}, "Sc": {"Vzz_1e21_V_per_m2": -1.32, "asymmetry": 0.75, "isotope": "45Sc", "quadrupole_coupling_size_MHz": 7.04, "highest_NQR_line_MHz": 1.42}, "In": {"Vzz_1e21_V_per_m2": 3.96, "asymmetry": 0.06, "Vzz_axis": "at 63° to its shortest bond (to O)", "isotope": "115In", "quadrupole_coupling_size_MHz": 73.9, "highest_NQR_line_MHz": 12.3}, "O1": {"Vzz_1e21_V_per_m2": 3.19, "asymmetry": 0.18, "isotope": "17O", "quadrupole_coupling_size_MHz": 1.97, "highest_NQR_line_MHz": 0.588}, "O2": {"Vzz_1e21_V_per_m2": -3.57, "asymmetry": 0.36, "isotope": "17O", "quadrupole_coupling_size_MHz": 2.21, "highest_NQR_line_MHz": 0.648}}}, "structure": {"cell": {"a": 5.277, "b": 3.136, "c": 5.416, "beta": 110.11}, "sites": [["Li", "1a", 0, 0, 0], ["Li", "1f", 0, 0.5, 0.5], ["Sc", "1e", 0.5, 0.5, 0], ["In", "1g", 0.5, 0, 0.5], ["O", "2m", 0.2666, 0, 0.7655], ["O", "2n", 0.262, 0.5, 0.2486]], "relaxed_in": "r²SCAN", "starting_structure": "a calculated one from the Alexandria database"}, "ground_state": {"method": "r²SCAN", "program": "dft", "energy_above_hull_meV_per_atom": 54, "magnetic_order": "none"}, "notes_on_the_results": {"notes": ["By Löwdin's projections, In's p orbital along the axis of Vzz holds 0.44 electrons, and the two across it 0.44 each on average. These counts move charge from anions to cations, so they compare only between sites with like neighbours, and to about 0.03 electron. In our tests an imbalance of under 0.2 electron followed the gradient poorly."]}, "run_times": {"this_property": ["r²SCAN single point with electric field gradients (8 atoms, 432 k-points): 17 s on 4 vCPUs (Intel Xeon).", "r²SCAN single point (8 atoms, 432 k-points): 21 s on 4 vCPUs (Intel Xeon).", "Together these used 2.5 vCPU-minutes."]}}